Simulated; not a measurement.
{"formula": "In2Te2Se", "space_group": "Cc", "property": "point defect", "of": {"defect": "In vacancy", "site": ["In", "4a", 0, 0.0895, 0]}, "method": {"name": "r²SCAN+rVV10 supercell at one k-point, searched from several starting structures in PBEsol, corrected for its size, and set against HSE06's band edges", "program": "VASP 6.6.1, with our DFT code for the band edges and the permittivity, and pydefect 0.10.1 for the correction", "known_error": "This sort of defect wasn't checked systematically, but donors' levels deeper than 0.1 eV were 0.4 eV from measured ones on average, and anion vacancies' 0.6 eV; formation energies were 0.5 eV off for Schottky and Frenkel pairs, nearly all in halides, and a like calculation of neutral oxygen vacancies was 0.8 eV off."}, "notes": ["Charges from +1 to −3 were calculated, in a supercell of 50 atoms whose images lie 12.2 Å apart. There, at one mean-value k-point, away from Γ, VASP relaxed 38 defect structures with PBEsol, and then, with r²SCAN+rVV10, the best at each charge that the defect held. A relaxation stops, often at its first step in the second functional, once it is predicted to gain under 4 meV more in the first or 8 meV in the second, and that gain is counted. One that runs out of steps may have up to 50 meV left. The size correction (after Kumagai and Oba) uses a static permittivity of 10.8 to 15.1 by axis. Of two sites it is on the one that is lowest at a charge of −3, by 0.21 eV in PBEsol. Its other charges were started only there, and on another site its levels may differ.", "The remaining notes are on the crystal's structure and ground state.", "The gap in r²SCAN+rVV10 is typically 20 to 30% too narrow, by our tests.", "With spin–orbit coupling a gap in r²SCAN+rVV10 is usually too narrow, so it needn't be nearer the real one than the gap without."], "caution": "Some of these results are doubtful; see the notes after them.", "structure": {"cell": {"a": 7.445, "b": 12.829, "c": 7.536, "beta": 109.44}, "sites": [["In", "4a", 0, 0.0895, 0], ["In", "4a", 0.046, 0.2575, 0.5094], ["Te", "4a", 0.1494, 0.2773, 0.9034], ["Te", "4a", 0.1939, 0.076, 0.3937], ["Se", "4a", 0.1397, 0.4185, 0.3629]], "relaxed_in": "r²SCAN+rVV10", "starting_structure": "a calculated one, made by putting other elements into a structure from the Materials Project or the Crystallography Open Database and relaxing it with the learned potential PET-OMat"}, "values": {"host_band_gap_eV": 1.69, "stable_charges": [1, -1, -3], "transition_levels": [{"charges": "+1/-1", "above_valence_band_eV": 0.46, "below_conduction_band_eV": 1.22}, {"charges": "-1/-3", "above_valence_band_eV": 1.38, "below_conduction_band_eV": 0.3}], "formation_energy_with_fermi_level_at_valence_band_top_eV": {"+1": 1.37, "0": 1.98, "-1": 2.3, "-2": 3.85, "-3": 5.06}, "formation_energy_with_fermi_level_in_mid_gap_eV": 1.45, "growth_for_these_energies": {"favours_the_defect": "most", "chemical_potentials_from_elements_at_0_K_eV": {"In": -1.03}, "in_equilibrium_with": ["the phases into which the crystal would decompose, in its place", "solid In₂Te₃ from our own calculations", "solid In₂Te₅ from the Materials Project"]}, "opposite_growth": {"chemical_potentials_from_elements_at_0_K_eV": {"In": -0.64}, "in_equilibrium_with": ["the phases into which the crystal would decompose, in its place", "solid In₂Te₃ from our own calculations", "solid In₇Te₁₀ from the Materials Project"], "adds_to_formation_energy_eV": 0.39}, "capture_of_a_carrier": {"charge_before": 1, "captures": "electron", "zero_phonon_line_eV": 1.08, "relaxation_energy_eV": 0.55, "mean_phonon_energy_meV": null, "huang_rhys_factor": null, "classical_barrier_to_nonradiative_capture_eV": null, "emission_peak_if_radiative_eV": 0.53, "emission_width_at_300_K_eV": 0.4}}, "ground_state": {"method": "r²SCAN+rVV10", "program": "our DFT code", "energy_above_hull_meV_per_atom": 11, "magnetic_order": "none"}, "notes_on_the_results": {"notes": ["Aligned by the mean electrostatic potential, HSE06's valence-band top lies 0.24 eV below r²SCAN+rVV10's, and its conduction-band bottom 0.16 eV above r²SCAN+rVV10's, whose gap is 1.28 eV with the supercell's settings. These values leave out spin–orbit coupling, which narrows the ground state's gap by 0.17 eV. Unless it is said below, a deep level stays put while those edges move, so its depth changes by that edge's shift.", "The level (+1/−1) takes more than one electron at once (negative U), and there the charge 0 lies 0.14 eV higher. The level (−1/−3) takes more than one electron at once (negative U), and there the charge −2 lies 0.17 eV higher.", "At a charge of −3, its nearest Se (at first 2.54 Å away) moves about 0.45 Å outwards, and its 3 nearest Te (at first 2.84 Å away) move about 0.25 Å inwards. At a charge of −1, one Se atom nearby moves 1.2 Å towards the site, and then has 1 Te at 2.57 Å and 1 In at 2.61 Å. At a charge of +1, one Te atom nearby moves 1.4 Å towards the site, and then has 1 Te at 2.88 Å and 2 In at 2.90 Å, while one other Te atom moves 0.9 Å towards the site, and 4 atoms have between them formed 1 Se–Te bond of 2.57 Å and 1 Te–Te bond of 2.88 Å.", "These energies put the crystal 11 meV per atom above its competing phases of other formulas, which is within the functional's error, so it is taken as level with them, which narrows the chemical potentials' range or fixes them.", "At a charge of +1 the defect can capture an electron from the conduction-band bottom, which frees 1.08 eV. The atoms then rearrange, by 31.7 amu^½ Å in mass-weighted distance, and give 0.55 eV to phonons, so the emission peaks at 0.53 eV. Of that relaxation, 0.06 eV is the correction for the cell's size, mostly for the ions' polarisation beyond it. The motion and its forces are only those within the cell. An atom moves by 1.5 Å or more, so that distance is too long if a like site lies nearer. By the forces that set off that motion, the phonons' mean energy is 16 meV, and so the Huang–Rhys factor is 34. That makes the band 0.22 eV wide at half its height in the cold, and 0.40 eV at 300 K. The two states' parabolas cross 0.13 eV up, which is the classical barrier to capture without light. Any error in HSE06's gap passes into these energies. This capture is at the level (+1/0), 0.60 eV above the valence-band top and 1.08 eV below the conduction-band bottom. That isn't among the levels above, since the state at a charge of 0 misses being stable by 0.14 eV where it comes nearest. In that state, with one unpaired electron and 79% of the atoms' spin on one Te and one Se, one Se atom nearby moves 2.0 Å towards the site, and then has 1 Te at 2.61 Å and 1 In at 2.73 Å. One pair of parabolas doesn't describe so long a move, so the phonons' energy, the Huang–Rhys factor and the barrier can't be trusted. In our tests in GaN, this method's emission peaks were 0.15 to 0.9 eV too low.", "At a charge of +1 at least one starting structure didn't settle, or rearranged the whole cell, and is left out. At a charge of −1 or above, the vacancy's holes can bond the anions around it in many ways. So further starting structures brought those anions together, or moved one towards the empty site. The most promising new structures, if any, were also relaxed in r²SCAN+rVV10, and count where it finds them clearly lower. A still lower one isn't ruled out.", "The size correction reaches 1.7 eV, so the energy at a charge of −3 is less sure. Only the nearest neighbours are listed, so longer bonds may be left out."]}, "run_times": {"this_property": ["Our DFT code, r²SCAN single point, 2 runs (10 atoms): 18 s (3×3×3 k-mesh) and 29 s (5×5×5 k-mesh) on 4 vCPUs.", "Our DFT code, r²SCAN single point with band energies, 3 runs (10 atoms): from 8 s (3×3×3 k-mesh, bands at 5 k-points) to 52 s (3×3×3 k-mesh, bands at 76 k-points) on 4 vCPUs, summing to 79 s.", "Our DFT code, HSE06 single point with band energies (10 atoms, 60 k-points, bands at 3 k-points): 2.7 min on 32 vCPUs (Intel Xeon).", "Our DFT code, r²SCAN DFPT Γ-point phonons, permittivity and Born charges with their ground state (10 atoms, 84 k-points, 135-point k-mesh for the density and further k-points of its own for the field's response): 7.0 min on 4 vCPUs (AMD EPYC).", "pydefect, finite-size charge corrections, 46 runs: 2 to 4 s each on 4 vCPUs, summing to 1.8 min.", "Its runs, timed or not, include those on the perfect crystal, and any on an element, but not those behind its hull of competing phases."]}}